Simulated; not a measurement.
{"formula": "MgCu3Au4", "space_group": "Pmma", "property": "optical response and colour of a metal", "method": {"name": "r²SCAN", "program": "dft", "known_error": "In our tests on 21 metals, its reflectance near 633 nm missed the measured one by 4 percentage points in the median, but by 19 to 28 in copper, TiN and AuAl₂, and in an earlier test by 38 in VN."}, "notes": ["The spectrum is that of independent particles, without local fields or spin–orbit coupling. The free electrons' damping isn't calculated, but taken as 0.1 eV. The transitions between bands are smeared by 0.1 eV, and their lifetimes, which would smooth peaks and dips, are left out.", "A reflectance is a flat surface's at normal incidence, and the colour is that of its mirror reflection in daylight. They and ε are means over polarisations. The film is free-standing and has that mean ε, and the sunlight is AM1.5G. The sphere is far smaller than the wavelength, and a value for a range is a mean over photon energy.", "r²SCAN puts the filled d bands of Cu and Au too high, so any transitions from them begin too low, in a true metal by some tenths of an eV.", "The lowest plasmon is taken as the first energy at which ε₁ rises through zero with an ε₂ under 2, or under 5 if that zero is sharp."], "values": {"unscreened_plasma_energy_of_free_electrons_eV": 7.0, "least_unscreened_plasma_energy_over_polarisations_eV": 6.84, "polarisation_of_plasmon_and_onset": "none, as they are those of the mean ε", "lowest_plasmon_eV": null, "interband_onset_eV": null, "reflectance_percent": {"450 nm": 54, "550 nm": 69, "633 nm": 77, "650 nm": 79}, "permittivity_at_633_nm": {"ε1": -13, "ε2": 7.7}, "interband_ε2": {"0.5 eV": 128, "0.75 eV": 56, "1 eV": 31, "1.25 eV": 15, "1.5 eV": 8.1, "2 eV": 7.5, "3 eV": 7.7, "5 eV": 4.4}, "plasmonic_quality_−ε1/ε2_at_633_nm": 1.6, "colour_CIELAB": {"L*": 87, "a*": 1, "b*": 12, "C*": 12}, "sunlight_absorbed_by_an_opaque_piece_percent": 21, "daylight_through_a_10_nm_film_percent": 40, "width_of_hyperbolic_range_eV": 0.0, "absorption_of_a_small_sphere_in_water_um2_per_um3": {"400 to 700 nm": 26, "700 to 1350 nm": 1.5}, "mean_interband_ε2_from_800_to_2500_nm": 40}, "structure": {"cell": {"a": 9.033, "b": 5.775, "c": 4.645}, "sites": [["Mg", "2a", 0, 0, 0], ["Cu", "2b", 0, 0.5, 0], ["Cu", "2e", 0.25, 0, 0.3968], ["Cu", "2f", 0.25, 0.5, 0.3821], ["Au", "4h", 0, 0.2549, 0.5], ["Au", "4k", 0.25, 0.2551, 0.8938]], "relaxed_in": "r²SCAN", "starting_structure": "a calculated one from the Alexandria database"}, "ground_state": {"method": "r²SCAN", "program": "dft", "energy_above_hull_meV_per_atom": 32, "magnetic_order": "none"}, "notes_on_the_results": {"notes": ["The free electrons' plasma energy is 7.00 eV (6.8 along a, 7.2 along b and 6.9 along c). The mean ε₁ first rises through zero at 7.67 eV, but with an ε₂ of 2.9 that is too damped to count as a plasmon. With such a loss a zero counts only if its width is under a fifth of its energy, and this one's width is more than that energy. The mean ε has no plasmon up to 22 eV.", "Up to 8 eV, the mean ε₂ of the transitions between bands has a local peak of 7.8 at 2.2 eV. It is already over 1 at 0.3 eV, the lowest energy that is looked at, so no onset is given.", "At 633 nm, by axis, ε is −13 + 6.7i along a, −14 + 6.6i along b and −10 + 9.8i along c. Depending on the polarisation, it reflects 79% along a, 82% along b and 69% along c, a contrast of 13 points.", "The absorption of a small sphere of it in water has no strong, clear peak between 0.5 and 5 eV, but rises to 90 μm² per μm³ by 5 eV. The sphere's plasmon needs ε₁ near −3.5 and a small ε₂.", "From 7.38 eV to 7.90 eV, ε₁ is negative for one polarisation and positive for another. But to count as hyperbolic it has to be larger in size than ε₂ in both, and no such range is 0.05 eV wide. Within that stretch it comes nearest at 7.61 eV, where ε is −0.16 + 2.9i along a, 0.16 + 2.8i along b and −0.09 + 3.0i along c."]}, "run_times": {"this_property": ["r²SCAN single point with independent-particle optics (16 atoms, 252 k-points, 126-point k-mesh for the optics, 220 bands, k·p interpolation between the k-points): 6.0 min on 4 vCPUs (Intel Xeon)."]}}